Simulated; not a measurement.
{"formula": "SrAl2Sb2O7", "space_group": "R32", "property": "point defect", "of": {"defect": "Sn on Sb's site"}, "method": {"name": "r²SCAN supercell at one k-point, searched from several starting structures in PBEsol, corrected for its size, and set against HSE06's band edges", "program": "VASP 6.6.1, with our DFT code for the band edges and the permittivity, and pydefect 0.10.1 for the correction"}, "notes": ["Charges from +3 to −1 were calculated, in a supercell of 48 atoms whose images lie 9.9 Å apart. There, at one mean-value k-point, away from Γ, VASP relaxed 14 defect structures with PBEsol, and then, with r²SCAN, the best at each charge that the defect held. A relaxation stops, often at its first step in the second functional, once it is predicted to gain under 4 meV more in the first or 8 meV in the second, and that gain is counted. One that runs out of steps may have up to 50 meV left. The size correction (after Kumagai and Oba) uses a static permittivity of 6.0 to 8.8 by axis.", "Only the nearest neighbours are listed, so longer bonds may be left out.", "The remaining notes are on the crystal's structure and ground state.", "The gap in r²SCAN is typically 20 to 30% too narrow, by our tests."], "caution": "Some of these results are doubtful; see the notes after them.", "values": {"stable_charges": null, "transition_levels": null, "formation_energy_with_fermi_level_at_valence_band_top_eV": null, "formation_energy_with_fermi_level_in_mid_gap_eV": null}, "structure": {"cell": {"a": 5.36, "c": 23.355}, "sites": [["Sr", "3a", 0, 0, 0], ["Al", "6c", 0, 0, 0.4263], ["Sb", "6c", 0, 0, 0.2214], ["O", "3b", 0, 0, 0.5], ["O", "18f", -0.0002, 0.613, 0.0672]], "relaxed_in": "r²SCAN", "starting_structure": "a calculated one, made by putting other elements into a structure from the Materials Project or the Crystallography Open Database and relaxing it with the learned potential PET-OMat"}, "ground_state": {"method": "r²SCAN", "program": "our DFT code", "energy_above_hull_meV_per_atom": 25, "magnetic_order": "none"}, "notes_on_the_results": {"notes": ["The band edges are HSE06's, by our DFT code, 4.4 eV apart. Aligned by the mean electrostatic potential, HSE06's valence-band top lies 0.45 eV below r²SCAN's, and its conduction-band bottom 0.22 eV above r²SCAN's, whose gap is 3.71 eV with the supercell's settings. These values leave out spin–orbit coupling, which hardly changes the ground state's gap. Unless it is said below, a deep level stays put while those edges move, so its depth changes by that edge's shift.", "The defect's levels aren't settled, since at a charge of +3, +2 and +1 the whole cell rearranged. Started from the same rearrangement, the perfect supercell gains nothing that matters in PBEsol, so the rearrangement is the defect's own, and reaches too far for this cell.", "The study goes on without counting those runs of the defect, so none of the numbers below is settled. That leaves no calculated state at a charge of +3 and +2, though one there may be stable. It may lie far lower, so any formation energy below may be far too high, and any charge beyond those that were calculated is a guess. As the Fermi level rises through the gap, the defect's charge goes from 0 to −1. (0/−1) lies 1.87 eV above the valence-band top and 2.50 eV below the conduction-band bottom. A missing state could only deepen the acceptor level.", "At a charge of −1, it has 3 O at 2.07 Å, where Sb had 3 O at 1.96 Å. At a charge of 0, with one unpaired electron and 44% of the atoms' spin on one Sn, it has 3 O at 1.97 Å, where Sb had 3 O at 1.96 Å.", "Formation energy, not settled: 1.61 eV with the Fermi level in mid-gap (1.93 eV at the valence-band top and −0.58 eV at the conduction-band bottom), under the conditions of growth that favour the defect most, with chemical potentials, counted from the elements at 0 K, of −0.81 eV for Sn and 0.00 eV for Sb, in equilibrium with elemental Sb, solid AlSbO₃ from Alexandria, solid SrAl₁₂O₁₉ from the Materials Project, solid SrSb₂O₄ (structure by analogy) and solid SnO₂ from the Materials Project. Where the energy is below zero, the defect would form until it had moved the Fermi level. These energies put the crystal 25 meV per atom above its competing phases of other formulas, which is within the functional's error, so it is taken as level with them, which narrows the chemical potentials' range or fixes them.", "At a charge of 0 the defect can capture an electron from the conduction-band bottom, which frees 2.50 eV. Its luminescence isn't settled, since its levels aren't, so these numbers are only for information. The atoms then move, by 3.5 amu^½ Å in mass-weighted distance, and give 0.97 eV to phonons, so the emission peaks at 1.53 eV. Of that relaxation, 0.40 eV is the correction for the cell's size, mostly for the ions' polarisation beyond it. The motion and its forces are only those within the cell. By the forces that set off that motion, the phonons' mean energy is 62 meV, and so the Huang–Rhys factor is 16. That makes the band 0.58 eV wide at half its height in the cold, and 0.63 eV at 300 K. The two states' parabolas cross 0.60 eV up, which is the classical barrier to capture without light. Any error in HSE06's gap passes into these energies.", "At a charge of +3, +2 and +1 at least one starting structure didn't settle, or rearranged the whole cell, and is left out.", "These further numbers aren't settled. States at a charge of +3, +2 and +1 aren't counted, since the whole cell rearranged. If they are counted, then by r²SCAN's own states, at +3, +2, +1, 0 and −1, (+3/+1) lies 0.55 eV above the valence-band top, (+1/0) lies 1.78 eV above the valence-band top and the uncounted state at a charge of +2 misses being stable by 4.30 eV."], "on_the_method": {"known_error": "Twenty donors' levels were 0.15 eV from measured ones on average, but the seven deeper than 0.1 eV were 0.4 off and the worst 1.4; formation energies were 0.5 eV off for Schottky and Frenkel pairs, nearly all in halides, and a like calculation of neutral oxygen vacancies was 0.8 eV off."}}, "run_times": {"this_property": ["Our DFT code, r²SCAN single point (12 atoms, 49 k-points): 4 s on 4 vCPUs (AMD EPYC).", "Our DFT code, HSE06 single point (12 atoms, 36 k-points): 21 s on 16 vCPUs (AMD EPYC).", "Our DFT code, r²SCAN single point with band energies (12 atoms, 108 k-points, bands at 4 k-points): 11 s on 4 vCPUs (AMD EPYC).", "Our DFT code, r²SCAN DFPT Γ-point phonons, permittivity and Born charges with their ground state (12 atoms, 49 k-points, further k-points of its own for the field's response): 29 s on 16 vCPUs (AMD EPYC).", "pydefect, finite-size charge corrections, 19 runs: 2 to 3 s each on 4 vCPUs, summing to 39 s.", "Its runs, timed or not, include those on the perfect crystal, and any on an element, but not those behind its hull of competing phases."]}}